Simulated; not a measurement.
{"formula": "Fe3CoP4", "space_group": "Pm", "property": "magnetic moments under pressure", "method": {"name": "r²SCAN, from cells of slightly less and more volume with the shape and atoms relaxed, at 0 K", "program": "dft", "known_error": "In our tests of r²SCAN on three strongly magnetic metals, the net moment's fall with pressure was within 12% of the measured one in two of them, but three times too small in YFe₂, and in 29 crystals whose d ln m/d ln V was 1 or more, another meta-GGA found no magnetic order in half, and typically differed by a factor of two in the rest."}, "notes": ["The remaining notes are on the crystal's structure and ground state.", "r²SCAN puts the magnetic metals Cr, Fe and Co too low in energy beside many of their compounds, so one that has been made can seem unstable, most of all where that element is among its competing phases.", "r²SCAN can give a metal moments that are too large, or that the real one lacks, and can choose the wrong order."], "caution": "The crystal's structure or ground state is in some doubt; see the notes after the results.", "structure": {"cell": {"a": 5.094, "b": 3.122, "c": 5.672, "beta": 90.28}, "sites": [["Fe", "1a", 0, 0, 0], ["Fe", "1a", 0.501, 0, 0.1019], ["Fe", "1b", 0.5001, 0.5, 0.5033], ["Co", "1b", -0.0012, 0.5, 0.5971], ["P", "1a", 0.3087, 0, 0.7299], ["P", "1a", 0.8117, 0, 0.3731], ["P", "1b", 0.1942, 0.5, 0.2282], ["P", "1b", 0.692, 0.5, 0.8715]], "relaxed_in": "r²SCAN", "starting_structure": "a calculated one from the Open Quantum Materials Database"}, "values": {"log_moment_slope_with_log_volume": 4.25, "hydrostatic_bulk_modulus_GPa": 185}, "ground_state": {"method": "r²SCAN", "program": "dft", "energy_above_hull_meV_per_atom": 2, "magnetic_order": "ferrimagnetic", "kind_of_order_is_decided_in_this_method": false}, "notes_on_the_results": {"notes": ["With 2% less and more volume (steps of 0.02 in ln V), and the shape and atoms relaxed, in the same magnetic order, the pressure changes by +3.92 and −3.46 GPa, which is a bulk modulus of 185 GPa. Each 1% of volume changes a by 0.31%, b by 0.41% and c by 0.28%, and the angles too.", "The integral of the spin density's size, which is 0.46 μB per atom, changes by −7.99% when squeezed and by +9.00% when stretched, so d ln m/d ln V is 4.25. The net moment changes by −0.027 and +0.032 μB per formula unit.", "The remaining notes are on the crystal's structure and ground state.", "The magnetic order is undecided, since the lowest states are too close to rank with confidence."]}, "run_times": {"this_property": ["r²SCAN relaxation in a fixed cell, 9 runs (8 atoms, 924 k-points, spin-polarised): from 57 s (3 steps) to 2.1 min (4 steps) on 16 vCPUs, summing to 14 min."]}}